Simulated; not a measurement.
{"formula": "HfZr9Sn2", "space_group": "P4/mmm", "property": "relaxed structure and formation energy", "method": {"name": "r²SCAN", "program": "dft", "known_error": "On alloys and other crystals with few anions or none in our tests, it missed measured formation enthalpies by 0.05 eV per atom and volumes by 1.5% on average. Its competing phases and elements may have used any of our builds. Put on one zero, their energies agreed within 0.13 meV per atom in nine of ten, but about one magnetic run in fifty ended in another state."}, "notes": ["A learned potential took the relaxation's first steps, and DFT finished it. No distortion of lower symmetry was looked for, except any that an order of spins or orbitals brings, so the crystal may be unstable against one.", "The values with spin–orbit coupling rest on a further run, with no atom moved. All the others leave it out.", "The hull is built from a list of measured and predicted phases of these elements, in the same method. Most of those were relaxed by a learned potential and then loosely by DFT, which in a few left the potential's cell as it was.", "In our tests the cohesive energies of 22 transition metals missed by 0.4 eV per atom on average, and a compound carries its elements' errors in proportion.", "The states at the Fermi level are averaged over about 0.1 eV.", "A label such as Zr1 counts that element's sites, in the structure's order.", "The formation energy is relative to hcp Hf, ω-Zr (lower in r²SCAN than its usual form) and grey Sn.", "Our list of phases has no other structure of this formula, so none was compared.", "r²SCAN puts grey tin, the reference for Sn, about 0.1 eV per atom too far below white tin, the metal (against the real difference in Mehl et al., arXiv:2010.07168). So a metal's formation energy can be about 0.1 eV too high for each Sn atom, as our fit to measured intermetallics also finds, with a wide scatter. That changes its energy above the hull only where elemental Sn is a competing phase."], "structure": {"cell": {"a": 4.427, "c": 13.867}, "sites": [["Hf", "1a", 0, 0, 0], ["Zr", "1c", 0.5, 0.5, 0], ["Zr", "2e", 0, 0.5, 0.5], ["Zr", "2h", 0.5, 0.5, 0.3375], ["Zr", "4i", 0, 0.5, 0.165], ["Sn", "2g", 0, 0, 0.3343]], "relaxed_in": "r²SCAN", "before_relaxation": {"source": "a calculated one from the Alexandria database", "space_group": "P4/mmm", "cell": {"a": 4.437, "c": 13.826}, "sites": [["Hf", "1a", 0, 0, 0], ["Zr", "1c", 0.5, 0.5, 0], ["Zr", "2e", 0, 0.5, 0.5], ["Zr", "2h", 0.5, 0.5, 0.3368], ["Zr", "4i", 0, 0.5, 0.1645], ["Sn", "2g", 0, 0, 0.3338]]}}, "values": {"formation_energy_eV_per_atom": -0.242, "energy_above_hull_meV_per_atom": 47, "cohesive_energy_eV_per_atom": 5.58, "band_gap_eV": 0.0, "states_at_fermi_level_per_eV_per_atom": 1.1, "unenhanced_sommerfeld_coefficient_mJ_per_K2_per_mol_of_atoms": 2.58, "density_g_per_cm3": 7.56, "volume_Å3_per_atom": 22.65, "magnetic_order": "none", "formation_energy_with_spin_orbit_eV_per_atom": -0.243, "band_gap_with_spin_orbit_eV": 0.0, "states_at_fermi_level_with_spin_orbit_per_eV_per_atom": 1.08, "dimensions_of_bonding": 3, "is_polar": false, "nearest_neighbours_Å": {"Hf–Zr": 3.13, "Zr–Sn": 3.13, "Zr–Zr": 3.13}, "neighbours": {"Hf": "12 Zr (4 at 3.13 and 8 at 3.18 Å) [cuboctahedron]", "Zr1": "4 Hf at 3.13 Å and 8 Zr at 3.18 Å [cuboctahedron]", "Zr2": "8 Zr (4 at 3.13 and 4 at 3.16 Å) and 4 Sn at 3.19 Å [cuboctahedron]", "Zr3": "4 Sn at 3.13 Å and 8 Zr (4 at 3.16 and 4 at 3.26 Å) [cuboctahedron]", "Zr4": "8 Zr (4 at 3.13, 2 at 3.18 and 2 at 3.26 Å), 2 Hf at 3.18 Å and 2 Sn at 3.23 Å [cuboctahedron]", "Sn": "12 Zr (4 at 3.13, 4 at 3.19 and 4 at 3.23 Å) [cuboctahedron]"}, "lowest_mixture_of_other_formulas": [{"formula": "Zr5Sn3", "space_group": "P6_3/mcm", "share_of_atoms": 0.444, "formation_energy_eV_per_atom": -0.633, "structure_is_from": "the Materials Project"}, {"formula": "Zr", "share_of_atoms": 0.306}, {"formula": "HfZr2", "space_group": "P6/mmm", "share_of_atoms": 0.25, "formation_energy_eV_per_atom": -0.03, "structure_is_from": "OQMD"}], "energy_above_that_mixture_meV_per_atom": 47}, "notes_on_the_results": {"notes": ["No lower state came from starting with parallel or opposed spins."]}, "run_times": {"relaxation_and_ground_state": ["The learned potential PET-MAD, first guess at the structure, which DFT may not use (12 atoms): 12 s on 4 vCPUs (AMD EPYC).", "r²SCAN single point, 18 runs (12 atoms): from 12 s (128 k-points, light settings) to 49 s (128 k-points, spin-polarised, light settings) on 4 vCPUs (AMD EPYC), summing to 7.3 min.", "r²SCAN single point, 2 runs (24 atoms, 64 k-points, spin-polarised, light settings): 21 to 23 s each on 16 vCPUs.", "r²SCAN relaxation (12 atoms, 144 k-points, 6 steps): 12 s on 16 vCPUs (AMD EPYC).", "r²SCAN single point with band energies (12 atoms, 243 k-points, bands at 102 k-points): 15 s on 16 vCPUs (AMD EPYC).", "r²SCAN single point with density of states (12 atoms, 147 k-points, 1,176-point k-mesh for the density of states): 9 s on 16 vCPUs (AMD EPYC).", "r²SCAN+SOC single point with density of states (12 atoms, 147 k-points, 1,176-point k-mesh for the density of states): 47 s on 16 vCPUs (AMD EPYC).", "Together these used 64 vCPU-minutes."]}}